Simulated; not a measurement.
{"formula": "Mo2C", "space_group": "P-31m", "property": "dilute substitutional solute", "of": {"solute": "V", "on_the_site_of": "Mo"}, "method": {"name": "r²SCAN supercell, relaxed in a fixed cell and corrected for its strain", "program": "dft", "known_error": "In pure non-magnetic metals, plain r²SCAN missed 22 measured heats of solution by 0.13 eV on average and up to 0.5, 32 changes of volume by 0.6 Å³ and up to 3.8, with transition metals' the worst, and 18 bindings with a vacancy by 0.07 eV and up to 0.2, and all three heats at saturation were 0.3 to 0.7 eV too high; no compound was checked."}, "notes": ["One atom of V took the place of one of Mo in a supercell of 72 atoms that repeats every 9.5 Å, and the atoms were relaxed in the fixed cell."], "structure": {"cell": {"a": 5.214, "c": 4.756}, "sites": [["Mo", "6k", 0.3333, 0, 0.2485], ["C", "1a", 0, 0, 0], ["C", "2d", "1/3", "2/3", 0.5]], "relaxed_in": "r²SCAN", "starting_structure": "a calculated one from the Open Quantum Materials Database"}, "values": {"replaces": "Mo", "heat_of_solution_from_its_element_eV": -0.81, "chemical_potential_of_the_replaced_atom_for_that_heat_from_its_element_eV": -0.02, "heat_of_solution_at_saturation_eV": 0.14, "change_of_volume_Å3_per_solute_atom": -2.3}, "ground_state": {"method": "r²SCAN", "program": "dft", "energy_above_hull_meV_per_atom": 19, "magnetic_order": "none"}, "notes_on_the_results": {"notes": ["Its heat of solution on Mo is −0.81 eV, counted from bcc V (space group Im-3m), so dissolving it gives off heat. That is for the growth of the host that favours the solute most, with a chemical potential, counted from the element at 0 K, of −0.02 eV for Mo, in equilibrium with solid MoC from the Materials Project. At saturation the heat on Mo is 0.14 eV, with chemical potentials, counted from the elements at 0 K, of −0.93 eV for V and 0.00 eV for Mo, in equilibrium with elemental Mo and solid V₆C₅ from the Materials Project. The higher the heat at saturation, the less dissolves there. The other elements' sites weren't calculated, and may be cheaper.", "Relaxing moves the nearest atoms: 3 C by 0.06 Å inwards. The V stays on the site, and as nearest neighbours has 3 C at 2.05 Å. By the cell's stress and the host's bulk modulus, each atom of V would shrink the crystal by 2.3 Å³, or 18% of a mean atom's volume. The V has next to no moment.", "No site between the atoms was calculated. The cell was relaxed again after the V had been pushed 0.3 Å off its place, so that no symmetry could hold it. That gained no more than 0.02 eV. A lower form may still have been missed. Zero-point motion and the entropy of vibrations are left out.", "The remaining notes are on the crystal's structure and ground state.", "The crystal lies 19 meV per atom above another structure of this formula, one from the Materials Project in space group Pbcn."]}, "run_times": {"this_property": ["Choice of a supercell: 2 s on 16 vCPUs (AMD EPYC).", "r²SCAN single point, 2 runs (9 atoms, 1,536 k-points): 3 s each on one H100 GPU.", "r²SCAN single point, 3 runs: from 9 s (9 atoms, 1,536 k-points) to 4.3 min (72 atoms, 192 k-points) on 16 vCPUs, summing to 6.9 min.", "r²SCAN relaxation in a fixed cell, 5 runs (72 atoms, 3×3×3 k-mesh): from 45 s (4 steps) to 4.3 min (spin-polarised, 5 steps) on 16 vCPUs (AMD EPYC), summing to 13 min.", "Together these used 5.2 vCPU-hours and 5 s of an H100.", "Its runs, timed or not, include those on the perfect crystal, but not any shared ones behind its elements' energies and its competing phases."]}}